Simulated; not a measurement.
{"material": "Mo(110) on YSi(111) (CrB structure)", "family": "metal films on silicides and a germanide", "design": {"metal": "Mo(110)", "substrate": "YSi(111)"}, "interface": "Mo(110) on YSi(111) (CrB structure)", "metal_structure": "bcc", "model": "A clean film on a clean face, at 0 K. It is strained to a common cell with at least six of its atoms to a layer, and never to a smaller one or a multiple of that, even where the two lattices match, so it usually meets the face at many different sites. The work of adhesion is the work to part them, or twice the metal's surface energy if that is less. The contact angle follows from it by the Young–Dupré equation.", "method": "r²SCAN+rVV10 with PAW at 450 eV, in the DFT code. The learned potential PET-MAD searched for the face's reconstruction and the film's placing, and DFT relaxed the lowest that it found, with the ceramic's lower half held and the film's outer layers rigid. There is no dipole correction. Each material's crystal and surface energy, and an insulator's band edges, were calculated once beforehand, and aren't among this design's timed runs.", "check_against_measurements": {"summary": "No measurement of wetting was found for these crystals, so the values are unchecked. On insulating oxides and halides, the same method's changes were 0.73 J/m² off, against 0.84 for predicting none.", "properties": {}}, "work_of_adhesion_J_per_m2": 3.25, "work_to_part_J_per_m2": 3.25, "work_to_part_before_sides_relax_J_per_m2": 3.79, "work_to_part_by_PET_MAD_J_per_m2": 2.88, "given_back_as_sides_relax_J_per_m2": {"film": 0.22, "ceramic": 0.32}, "contact_angle_degrees": 92, "metal_surface_energy_J_per_m2": 3.37, "ceramic_surface_energy_mean_of_both_faces_J_per_m2": 1.32, "first_layer_above_highest_ceramic_atom_angstrom": 1.94, "first_layer_to_nearest_ceramic_atom": {"Mo–Si": {"least_angstrom": 2.43, "mean_angstrom": 2.75, "film_atoms": 18, "film_atoms_near_the_least": 13, "near_means_within_angstrom": 0.35}, "Mo–Y": {"least_angstrom": 2.75, "mean_angstrom": 3.16, "film_atoms": 18, "film_atoms_near_the_least": 7, "near_means_within_angstrom": 0.35}}, "in_the_top_angstrom_of_a_cell_of_the_bare_face": "2 Si and 2 Y", "area_angstrom2": 125.4, "film_principal_strains": [0.0287, -0.0311], "angle_as_laid_between_film_shortest_in_plane_bond_and_face_shortest_repeat_degrees": 19.2, "k_mesh": [3, 2, 1], "crystals": ["YSi is indexed in Cmcm, with a = 4.275 Å, b = 10.536 Å, c = 3.833 Å, as DFT relaxed it. It started from the Materials Project's entry mp-9972, which PET-MAD relaxed first."], "structure_relaxed_by_PET_MAD": {"cell_angstrom": [[7.292, 5.512, 0.0], [-8.156, 11.025, 0.0], [0.0, 0.0, 26.381]], "elements": ["Si", "Si", "Si", "Si", "Y", "Y", "Y", "Y", "Y", "Y", "Y", "Y", "Si", "Si", "Si", "Si", "Si", "Si", "Si", "Si", "Y", "Y", "Y", "Y", "Y", "Y", "Y", "Y", "Si", "Si", "Si", "Si", "Si", "Si", "Si", "Si", "Y", "Y", "Y", "Y", "Y", "Y", "Y", "Y", "Si", "Si", "Si", "Si", "Mo", "Mo", "Mo", "Mo", "Mo", "Mo", "Mo", "Mo", "Mo", "Mo", "Mo", "Mo", "Mo", "Mo", "Mo", "Mo", "Mo", "Mo", "Mo", "Mo", "Mo", "Mo", "Mo", "Mo", "Mo", "Mo", "Mo", "Mo", "Mo", "Mo", "Mo", "Mo", "Mo", "Mo", "Mo", "Mo", "Mo", "Mo", "Mo", "Mo", "Mo", "Mo", "Mo", "Mo", "Mo", "Mo", "Mo", "Mo", "Mo", "Mo", "Mo", "Mo", "Mo", "Mo", "Mo", "Mo", "Mo", "Mo", "Mo", "Mo", "Mo", "Mo", "Mo", "Mo", "Mo", "Mo", "Mo", "Mo", "Mo", "Mo", "Mo", "Mo"], "positions_angstrom": [[-2.296, 10.754, 5.5], [-0.688, 16.267, 5.5], [1.782, 5.242, 5.5], [3.389, 10.754, 5.5], [1.918, 8.164, 5.73], [-3.767, 8.164, 5.73], [-2.16, 13.676, 5.73], [0.31, 2.652, 5.73], [-1.051, 5.959, 6.313], [0.556, 11.472, 6.313], [-5.129, 11.472, 6.313], [4.634, 5.959, 6.313], [-0.964, 8.922, 6.362], [0.644, 14.434, 6.362], [3.114, 3.41, 6.362], [4.722, 8.922, 6.362], [-2.406, 7.999, 8.264], [-0.799, 13.511, 8.264], [1.672, 2.487, 8.264], [3.279, 7.999, 8.264], [-2.236, 10.94, 8.443], [-7.921, 10.94, 8.443], [1.842, 5.427, 8.443], [-3.843, 5.427, 8.443], [0.474, 8.796, 9.111], [-5.196, 8.764, 9.043], [-3.573, 14.299, 9.037], [-1.099, 3.288, 9.154], [-0.954, 6.248, 9.121], [0.641, 11.757, 9.099], [-5.021, 11.707, 9.17], [4.694, 6.24, 9.213], [-0.909, 10.872, 12.207], [-6.527, 10.69, 11.039], [3.247, 5.257, 11.1], [-2.578, 5.14, 12.227], [-2.478, 7.992, 11.329], [-0.785, 13.642, 11.236], [1.953, 2.621, 11.238], [3.385, 8.095, 11.425], [0.337, 5.852, 11.644], [1.927, 11.46, 11.604], [-3.692, 11.393, 11.716], [6.222, 5.836, 11.613], [0.359, 8.769, 12.133], [-5.37, 8.845, 12.047], [-3.497, 14.458, 12.008], [-0.604, 3.058, 12.237], [2.706, 19.336, 14.173], [0.18, 18.529, 14.164], [-2.33, 17.762, 14.231], [-4.677, 16.632, 13.82], [0.178, 21.189, 14.205], [-2.412, 20.493, 14.286], [-4.864, 19.536, 14.362], [-7.212, 18.53, 14.242], [-2.406, 23.196, 14.15], [-4.938, 22.284, 14.265], [-7.402, 21.339, 14.219], [-2.609, 25.901, 14.153], [-5.037, 24.994, 14.183], [-7.582, 24.069, 14.072], [-10.057, 23.141, 14.238], [-5.289, 27.721, 14.4], [0.396, 15.809, 13.885], [-2.067, 14.862, 14.126], [-3.22, 13.075, 16.44], [1.56, 17.601, 16.42], [-0.898, 16.683, 16.372], [-3.376, 15.777, 16.34], [1.441, 20.403, 16.356], [-1.03, 19.461, 16.446], [-3.519, 18.524, 16.398], [-5.963, 17.584, 16.395], [-1.159, 22.245, 16.43], [-3.654, 21.383, 16.456], [-6.118, 20.398, 16.451], [-1.292, 24.99, 16.421], [-3.768, 24.097, 16.424], [-6.291, 23.184, 16.414], [-8.757, 22.254, 16.399], [-3.927, 26.814, 16.456], [-6.449, 25.87, 16.389], [-8.883, 25.022, 16.354], [2.76, 19.476, 18.659], [0.281, 18.558, 18.659], [-2.197, 17.639, 18.659], [-4.676, 16.72, 18.659], [0.138, 21.314, 18.659], [-2.341, 20.395, 18.659], [-4.82, 19.476, 18.659], [-7.299, 18.558, 18.659], [-2.485, 23.151, 18.659], [-4.964, 22.232, 18.659], [-7.443, 21.314, 18.659], [-2.629, 25.907, 18.659], [-5.108, 24.989, 18.659], [-7.586, 24.07, 18.659], [-10.065, 23.151, 18.659], [-5.252, 27.745, 18.659], [0.425, 15.802, 18.659], [-2.054, 14.883, 18.659], [-3.221, 13.045, 20.881], [1.593, 17.639, 20.881], [-0.886, 16.72, 20.881], [-3.365, 15.801, 20.881], [1.449, 20.395, 20.881], [-1.03, 19.476, 20.881], [-3.509, 18.558, 20.881], [-5.988, 17.639, 20.881], [-1.174, 22.232, 20.881], [-3.652, 21.314, 20.881], [-6.131, 20.395, 20.881], [-1.318, 24.989, 20.881], [-3.796, 24.07, 20.881], [-6.275, 23.151, 20.881], [-8.754, 22.232, 20.881], [-3.94, 26.826, 20.881], [-6.419, 25.907, 20.881], [-8.898, 24.989, 20.881]]}, "structure_relaxed_by_DFT": {"cell_angstrom": [[7.292, 5.512, 0.0], [-8.156, 11.025, 0.0], [0.0, 0.0, 26.381]], "elements": ["Si", "Si", "Si", "Si", "Y", "Y", "Y", "Y", "Y", "Y", "Y", "Y", "Si", "Si", "Si", "Si", "Si", "Si", "Si", "Si", "Y", "Y", "Y", "Y", "Y", "Y", "Y", "Y", "Si", "Si", "Si", "Si", "Si", "Si", "Si", "Si", "Y", "Y", "Y", "Y", "Y", "Y", "Y", "Y", "Si", "Si", "Si", "Si", "Mo", "Mo", "Mo", "Mo", "Mo", "Mo", "Mo", "Mo", "Mo", "Mo", "Mo", "Mo", "Mo", "Mo", "Mo", "Mo", "Mo", "Mo", "Mo", "Mo", "Mo", "Mo", "Mo", "Mo", "Mo", "Mo", "Mo", "Mo", "Mo", "Mo", "Mo", "Mo", "Mo", "Mo", "Mo", "Mo", "Mo", "Mo", "Mo", "Mo", "Mo", "Mo", "Mo", "Mo", "Mo", "Mo", "Mo", "Mo", "Mo", "Mo", "Mo", "Mo", "Mo", "Mo", "Mo", "Mo", "Mo", "Mo", "Mo", "Mo", "Mo", "Mo", "Mo", "Mo", "Mo", "Mo", "Mo", "Mo", "Mo", "Mo", "Mo", "Mo"], "positions_angstrom": [[-2.296, 10.754, 5.5], [-0.688, 16.267, 5.5], [1.782, 5.242, 5.5], [3.389, 10.754, 5.5], [1.918, 8.164, 5.73], [-3.767, 8.164, 5.73], [-2.16, 13.676, 5.73], [0.31, 2.652, 5.73], [-1.051, 5.959, 6.313], [0.556, 11.472, 6.313], [-5.129, 11.472, 6.313], [4.634, 5.959, 6.313], [-0.964, 8.922, 6.362], [0.644, 14.434, 6.362], [3.114, 3.41, 6.362], [4.722, 8.922, 6.362], [-2.406, 7.999, 8.264], [-0.799, 13.511, 8.264], [1.672, 2.487, 8.264], [3.279, 7.999, 8.264], [-2.236, 10.94, 8.443], [-7.921, 10.94, 8.443], [1.842, 5.427, 8.443], [-3.843, 5.427, 8.443], [0.477, 8.803, 9.084], [-5.19, 8.762, 9.029], [-3.572, 14.293, 9.014], [-1.09, 3.297, 9.123], [-0.952, 6.245, 9.119], [0.646, 11.756, 9.097], [-5.021, 11.704, 9.161], [4.713, 6.231, 9.195], [-0.915, 10.794, 12.076], [-6.519, 10.693, 11.012], [3.286, 5.262, 11.046], [-2.528, 5.108, 12.127], [-2.413, 7.998, 11.325], [-0.759, 13.628, 11.221], [1.984, 2.628, 11.216], [3.418, 8.117, 11.35], [0.396, 5.879, 11.622], [1.972, 11.476, 11.584], [-3.662, 11.405, 11.672], [6.241, 5.842, 11.586], [0.496, 8.798, 12.039], [-5.347, 8.868, 12.026], [-3.48, 14.48, 11.982], [-0.546, 3.06, 12.187], [2.727, 19.317, 14.148], [0.202, 18.484, 14.126], [-2.338, 17.732, 14.19], [-4.688, 16.618, 13.773], [0.208, 21.15, 14.153], [-2.405, 20.449, 14.228], [-4.847, 19.467, 14.277], [-7.256, 18.528, 14.173], [-2.402, 23.152, 14.107], [-4.895, 22.228, 14.2], [-7.404, 21.326, 14.154], [-2.601, 25.878, 14.116], [-5.022, 24.947, 14.151], [-7.553, 24.065, 14.039], [-10.033, 23.122, 14.154], [-5.285, 27.711, 14.31], [0.39, 15.779, 13.876], [-2.033, 14.852, 14.087], [-3.206, 13.037, 16.368], [1.586, 17.577, 16.366], [-0.887, 16.661, 16.339], [-3.362, 15.762, 16.3], [1.456, 20.373, 16.307], [-1.026, 19.434, 16.394], [-3.521, 18.512, 16.345], [-5.971, 17.56, 16.345], [-1.159, 22.212, 16.356], [-3.656, 21.328, 16.4], [-6.12, 20.37, 16.381], [-1.3, 24.974, 16.366], [-3.765, 24.052, 16.373], [-6.27, 23.145, 16.358], [-8.738, 22.231, 16.347], [-3.917, 26.792, 16.375], [-6.417, 25.855, 16.347], [-8.869, 24.98, 16.305], [2.769, 19.449, 18.586], [0.29, 18.53, 18.586], [-2.188, 17.611, 18.586], [-4.667, 16.693, 18.586], [0.146, 21.286, 18.586], [-2.332, 20.368, 18.586], [-4.811, 19.449, 18.586], [-7.29, 18.53, 18.586], [-2.476, 23.124, 18.586], [-4.955, 22.205, 18.586], [-7.434, 21.286, 18.586], [-2.62, 25.88, 18.586], [-5.099, 24.961, 18.586], [-7.578, 24.042, 18.586], [-10.056, 23.124, 18.586], [-5.243, 27.717, 18.586], [0.434, 15.774, 18.586], [-2.045, 14.855, 18.586], [-3.212, 13.018, 20.809], [1.602, 17.611, 20.809], [-0.877, 16.693, 20.809], [-3.356, 15.774, 20.809], [1.458, 20.367, 20.809], [-1.021, 19.449, 20.809], [-3.5, 18.53, 20.809], [-5.979, 17.611, 20.809], [-1.165, 22.205, 20.809], [-3.644, 21.286, 20.809], [-6.122, 20.367, 20.809], [-1.309, 24.961, 20.809], [-3.788, 24.042, 20.809], [-6.266, 23.124, 20.809], [-8.745, 22.205, 20.809], [-3.931, 26.798, 20.809], [-6.41, 25.88, 20.809], [-8.889, 24.961, 20.809]]}, "notes_on_the_results": {"warnings": ["The ceramic's top, from which the height is taken, is at its highest Si, and 0.23 Å above the bare face's. Of the atoms in its outer 1 Å, 3 of 8 Si have risen by 0.23 to 1.02 Å, 2 of 8 Y have risen by 0.16 to 0.18 Å and 3 of 8 Y have sunk by 0.11 to 0.15 Å. The rest have kept their heights within 0.1 Å.", "The ceramic itself would cleave for less than the work of adhesion, at 2.64 J/m²."]}, "run_times": ["search of a film's placings with PET-MAD (120 atoms): 89 s on 16 vCPUs (AMD EPYC).", "r²SCAN+rVV10 relaxation of a slab, 5 runs (48 to 120 atoms): 39 to 364 s each on 16 vCPUs (AMD EPYC)."]}